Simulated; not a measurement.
{"formula": "Hf2NbGe", "space_group": "P4/mmm", "property": "relaxed structure and formation energy", "method": {"name": "r²SCAN", "program": "dft", "known_error": "On alloys and other crystals with few anions or none in our tests, it missed measured formation enthalpies by 0.05 eV per atom and volumes by 1.5% on average. Its competing phases and elements may have used any of our builds. Put on one zero, their energies agreed within 0.13 meV per atom in nine of ten, but about one magnetic run in fifty ended in another state."}, "notes": ["A learned potential took the relaxation's first steps, and DFT finished it. No distortion of lower symmetry was looked for, except any that an order of spins or orbitals brings, so the crystal may be unstable against one.", "The values with spin–orbit coupling rest on a further run, with no atom moved. All the others leave it out.", "The hull is built from a list of measured and predicted phases of these elements, in the same method. Most of those were relaxed by a learned potential and then loosely by DFT, which in a few left the potential's cell as it was.", "In our tests the cohesive energies of 22 transition metals missed by 0.4 eV per atom on average, and a compound carries its elements' errors in proportion.", "The states at the Fermi level are averaged over about 0.1 eV.", "The formation energy is relative to hcp Hf, bcc Nb and diamond Ge.", "Our list of phases has no other structure of this formula, so none was compared."], "structure": {"cell": {"a": 3.511, "c": 6.138}, "sites": [["Hf", "2g", 0, 0, 0.2569], ["Nb", "1c", 0.5, 0.5, 0], ["Ge", "1d", 0.5, 0.5, 0.5]], "relaxed_in": "r²SCAN", "before_relaxation": {"source": "a guess, made by putting other elements into a known structure and scaling its cell", "space_group": "P4/mmm", "cell": {"a": 3.468, "c": 6.275}, "sites": [["Hf", "2g", 0, 0, 0.2311], ["Nb", "1c", 0.5, 0.5, 0], ["Ge", "1d", 0.5, 0.5, 0.5]]}}, "values": {"formation_energy_eV_per_atom": -0.364, "energy_above_hull_meV_per_atom": 174, "cohesive_energy_eV_per_atom": 6.12, "band_gap_eV": 0.0, "states_at_fermi_level_per_eV_per_atom": 0.74, "unenhanced_sommerfeld_coefficient_mJ_per_K2_per_mol_of_atoms": 1.76, "density_g_per_cm3": 11.47, "volume_Å3_per_atom": 18.91, "magnetic_order": "none", "formation_energy_with_spin_orbit_eV_per_atom": -0.367, "band_gap_with_spin_orbit_eV": 0.0, "states_at_fermi_level_with_spin_orbit_per_eV_per_atom": 0.72, "dimensions_of_bonding": 3, "is_polar": false, "nearest_neighbours_Å": {"Hf–Ge": 2.9, "Hf–Nb": 2.94}, "neighbours": {"Hf": "4 Ge at 2.90 Å, 4 Nb at 2.94 Å and 6 Hf (1 at 2.98, 1 at 3.15 and 4 at 3.51 Å)", "Nb": "8 Hf at 2.94 Å, 2 Ge at 3.07 Å and 4 Nb at 3.51 Å", "Ge": "8 Hf at 2.90 Å and 2 Nb at 3.07 Å"}, "shortest_distances_of_other_pairs_Å": {"Ge–Ge": 3.51}, "lowest_mixture_of_other_formulas": [{"formula": "Hf2Ge", "space_group": "I4/mcm", "share_of_atoms": 0.75, "formation_energy_eV_per_atom": -0.718, "structure_is_from": "the Materials Project"}, {"formula": "Nb", "share_of_atoms": 0.25}], "energy_above_that_mixture_meV_per_atom": 174}, "notes_on_the_results": {"notes": ["No lower state came from starting with parallel or opposed spins."]}, "run_times": {"relaxation_and_ground_state": ["The learned potential PET-MAD, first guess at the structure, which DFT may not use (4 atoms): 14 s on 4 vCPUs (AMD EPYC).", "r²SCAN single point, 11 runs: from 4 s (4 atoms, 392 k-points, light settings) to 29 s (8 atoms, 250 k-points, spin-polarised, light settings) on 4 vCPUs (AMD EPYC), summing to 2.0 min.", "r²SCAN relaxation (4 atoms, 486 k-points, 6 steps): 10 s on 4 vCPUs (AMD EPYC).", "r²SCAN relaxation (4 atoms, 2,744 k-points, 5 steps): 14 s on 16 vCPUs (AMD EPYC).", "r²SCAN single point with band energies (4 atoms, 576 k-points, bands at 270 k-points): 18 s on 4 vCPUs (AMD EPYC).", "r²SCAN single point with density of states (4 atoms, 2,000 k-points): 17 s on 4 vCPUs (AMD EPYC).", "r²SCAN+SOC single point with density of states (4 atoms, 2,000 k-points): 17 s on 16 vCPUs (AMD EPYC).", "Together these used 20 vCPU-minutes."]}}